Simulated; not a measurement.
{"material": "amorphous Ge₂₆Ga₈Te₆₆", "nominal_atomic_percent": {"Ga": 8.0, "Ge": 26.0, "Te": 66.0}, "how_its_cells_were_made": "A learned potential (a NEP) cooled 6 melts of about 100 atoms (starting temperature 1200 K) at 0.7 K/ps, under 0.3 GPa, and another, PET-MAD, annealed them. VASP, in r²SCAN+rVV10 without spin, then relaxed each glass's atoms and volume at 0 K. The melts were cooled under a load, which was chosen to bring six trial glasses near their measured densities. So fast a quench leaves more disorder than a real glass has, and the composition may really crystallise or unmix.", "cell": "Number 6 of 6. One cell's values scatter about the glass's.", "atoms_in_the_cell": {"Ga": 8, "Ge": 26, "Te": 66}, "structure": {"method": "A learned potential's quench, last relaxed in r²SCAN+rVV10 by our DFT code.", "cubic_cell_side_angstrom": 14.985, "positions_angstrom": {"Ga": [[11.61, 2.7, 1.92], [9.46, 5.56, 3.55], [0.38, 12.58, 10.21], [0.2, 1.06, 8.07], [1.49, 9.81, 12.63], [3.57, 1.1, 14.43], [10.32, 9.84, 2.83], [14.65, 1.6, 4.92]], "Ge": [[0.59, 10.07, 3.48], [9.0, 1.69, 5.83], [9.73, 4.03, 12.5], [3.13, 8.06, 0.87], [3.4, 2.91, 6.58], [4.33, 12.09, 12.08], [1.59, 6.41, 7.87], [7.03, 12.54, 7.24], [8.71, 12.2, 1.57], [2.84, 6.61, 11.2], [12.17, 10.17, 11.16], [8.42, 3.13, 9.03], [6.52, 5.39, 11.71], [5.17, 5.24, 3.67], [8.79, 8.06, 11.55], [0.35, 0.75, 1.24], [6.33, 0.47, 1.13], [8.98, 11.89, 10.6], [0.98, 13.66, 2.78], [6.62, 9.41, 4.81], [14.38, 12.66, 6.07], [7.86, 13.24, 3.63], [11.98, 2.71, 9.61], [3.32, 0.12, 9.95], [14.24, 8.41, 6.22], [2.55, 7.33, 4.48]], "Te": [[5.68, 2.64, 14.88], [7.8, 10.35, 12.34], [3.96, 14.42, 1.47], [9.41, 9.61, 5.33], [9.28, 12.98, 5.83], [14.4, 5.42, 9.22], [6.32, 10.07, 7.47], [3.24, 9.83, 2.75], [4.43, 2.76, 4.09], [6.75, 2.88, 11.05], [12.84, 7.55, 8.28], [11.42, 7.73, 11.72], [10.88, 6.31, 1.34], [2.05, 12.22, 13.61], [14.77, 11.68, 1.5], [7.92, 0.81, 3.2], [7.22, 13.54, 9.63], [1.4, 1.87, 10.19], [12.73, 0.46, 1.14], [8.31, 6.3, 13.47], [8.1, 9.68, 1.44], [0.87, 8.01, 14.46], [7.24, 5.62, 2.16], [11.25, 12.17, 1.97], [13.5, 4.52, 1.75], [3.36, 9.13, 10.89], [3.07, 5.68, 2.05], [1.75, 11.76, 5.38], [7.72, 13.71, 14.58], [11.63, 11.48, 13.36], [12.37, 1.92, 12.31], [14.76, 9.98, 10.53], [13.75, 13.76, 8.43], [7.0, 7.06, 9.77], [5.15, 13.99, 6.15], [13.51, 14.29, 4.09], [7.34, 3.62, 6.74], [5.15, 8.52, 14.3], [3.64, 5.35, 9.08], [5.61, 12.0, 3.97], [1.91, 0.66, 6.04], [13.45, 2.66, 6.95], [9.47, 3.03, 0.43], [4.25, 5.33, 13.03], [12.31, 4.54, 13.09], [0.08, 13.82, 12.41], [2.77, 12.67, 9.16], [9.53, 6.85, 5.79], [10.75, 3.35, 4.4], [10.01, 1.06, 8.65], [1.72, 8.99, 7.01], [5.12, 1.09, 8.25], [0.33, 6.15, 11.84], [10.69, 10.73, 9.02], [10.25, 4.84, 9.74], [0.61, 2.87, 2.84], [9.87, 0.74, 13.78], [4.95, 6.79, 5.72], [4.67, 14.86, 12.25], [14.03, 6.53, 4.33], [12.79, 10.57, 5.87], [10.75, 13.53, 11.78], [1.23, 2.13, 14.17], [5.0, 11.26, 14.72], [1.3, 5.02, 5.67], [12.46, 8.35, 2.34]]}}, "density": {"method": "The volume that VASP's r²SCAN+rVV10 gave after the learned potential's quench.", "known_error": "It was about 4% under the measured density in 32 chalcogenide glasses and films.", "g_per_cm3": 5.36}, "thermal_conductivity": {"method": "Calculated by the harmonic theory of Allen and Feldman, in r²SCAN+rVV10 without spin, by our plane-wave PAW DFT code. That relaxed the cell's atoms again at its volume, to 0.003 eV/Å, and found its force constants by perturbation theory, at 420 eV and Γ. They were interpolated to 4×4×4 wavevectors. The long-ranged forces of the Born charges are left out in this cell, where the filled and empty levels at that k-point, which may be a defect's, lie within 0.5 eV, and the levels there are smeared by 0.05 eV. A mode's diffusivity sums its couplings to the others by the heat flux, and we gave that sum's delta function a Gaussian's standard deviation of 0.3 meV, which is four spacings of the lower half of the modes. The modes have Bose–Einstein statistics, and the structure is frozen at every temperature. Anharmonicity, the long free paths of sound waves, any electrons' heat and a film's interfaces are left out.", "known_error": "It usually reads low, and it failed its check on changes. For about 35 chalcogenide glasses and films at room temperature, it gave a median of about 0.75 of the measured value, and 0.6 to 1.15 for eight in ten. Most bulk selenides read about 0.7, as did Ge₂Sb₂Te₅, the best-measured film, while one laboratory's films and two Te-rich glasses mostly read high. It followed the changes among bulk Ge–Ga–Se glasses, but among like tellurides it did worse than assuming none. Other temperatures are unchecked, and many such glasses soften or crystallise below 600 K.", "at_300_k_w_per_m_k": 0.131, "along_x_y_and_z_at_300_k_w_per_m_k": [0.128, 0.136, 0.13], "by_temperature_w_per_m_k": {"100 K": 0.123, "150 K": 0.128, "200 K": 0.13, "250 K": 0.131, "300 K": 0.131, "400 K": 0.132, "500 K": 0.132, "600 K": 0.132}}, "run_times": ["r²SCAN+rVV10 relaxation, perturbation theory and Allen–Feldman sums in our DFT code (100 atoms): 4,290 s on 16 vCPUs (AMD EPYC)."]}